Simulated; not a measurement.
{"formula": "LaCoB3O7", "space_group": "Cmme", "property": "relaxed structure and formation energy", "method": {"name": "r²SCAN+U (U = 2.3 eV on Co)", "program": "dft", "known_error": "On oxides and halides with a U in our tests, it missed measured formation enthalpies by 0.03 eV per atom and volumes by 1% on average. Its competing phases and elements may have used one too. Put on one zero, their energies agreed within 0.13 meV per atom in nine of ten, but about one magnetic run in fifty ended in another state."}, "notes": ["A learned potential took the relaxation's first steps, and DFT finished it. No distortion of lower symmetry was looked for, except any that an order of spins or orbitals brings, so the crystal may be unstable against one.", "The hull is built from a list of measured and predicted phases of these elements, in the same method. Most of those were relaxed by a learned potential and then loosely by DFT, which in a few left the potential's cell as it was.", "The energies of the metals with a U, and of O₂, F₂ and Cl₂, each have a shift that is fitted to measured formation enthalpies.", "A label such as B1 counts that element's sites, in the structure's order.", "Our list of phases has no other structure of this formula, so none was compared.", "Its gap is called direct or indirect in the zone of the magnetic cell, which is twice as large as the crystal's primitive cell and folds its bands.", "In our tests on oxides, the gap in r²SCAN with a U missed measured ones by 0.5 eV on average, and was about as often too wide as too narrow.", "r²SCAN+U can choose the wrong magnetic order, or give one to a crystal that really has none."], "caution": "Some of these results are doubtful; see the notes after them.", "structure": {"cell": {"a": 8.038, "b": 11.854, "c": 4.652}, "sites": [["La", "4e", 0.25, 0.25, 0], ["Co", "4c", 0, 0, 0], ["B", "4b", 0.25, 0, 0.5], ["B", "8m", 0, 0.1352, 0.4601], ["O", "4g", 0, 0.25, 0.3262], ["O", "8m", 0, 0.14, 0.7624], ["O", "16o", 0.1476, 0.0764, 0.321]], "relaxed_in": "r²SCAN+U (U = 2.3 eV on Co)", "before_relaxation": {"source": "a guess, made by putting other elements into another crystal's structure, and relaxing or resizing it with learned potentials", "space_group": "Cmme", "cell": {"a": 8.043, "b": 11.776, "c": 4.604}, "sites": [["La", "4e", 0.25, 0.25, 0], ["Co", "4c", 0, 0, 0], ["B", "4b", 0.25, 0, 0.5], ["B", "8m", 0, 0.1345, 0.4616], ["O", "4g", 0, 0.25, 0.3294], ["O", "8m", 0, 0.138, 0.7682], ["O", "16o", 0.1469, 0.0761, 0.3191]]}}, "values": {"formation_energy_eV_per_atom": -2.795, "energy_above_hull_meV_per_atom": 0, "band_gap_eV": 3.1, "gap_is_direct": true, "least_direct_gap_eV": 3.1, "density_g_per_cm3": 5.13, "volume_Å3_per_atom": 9.23, "magnetic_order": "antiferromagnetic", "kind_of_order_is_decided_in_this_method": true, "net_moment_μB_per_formula_unit": 0.0, "dimensions_of_bonding": 3, "is_polar": false, "nearest_neighbours_Å": {"B–O": 1.41, "Co–O": 1.99, "La–O": 2.52}, "neighbours": {"La": "10 O (2 at 2.52, 4 at 2.64 and 4 at 2.67 Å)", "Co": "6 O (2 at 1.99 and 4 at 2.11 Å) [CoO₆ octahedron, angles 68 to 112°]", "B1 and B2": "4 O at 1.41 to 1.52 Å", "O1": "2 B at 1.50 Å (131° apart) and 2 La at 2.52 Å", "O2": "1 B at 1.41 Å, 1 Co at 1.99 Å (B–O–Co 121°) and 2 La at 2.64 Å", "O3": "2 B at 1.48 and 1.52 Å (118° apart), 1 Co at 2.11 Å and 1 La at 2.67 Å"}, "shortest_distances_of_other_pairs_Å": {"La–Co": 3.58}, "lowest_mixture_of_other_formulas": [{"formula": "Co4B6O13", "space_group": "I-43m", "share_of_atoms": 0.383, "formation_energy_eV_per_atom": -2.239, "structure_is_from": "the Materials Project"}, {"formula": "LaBO3", "space_group": "Pnma", "share_of_atoms": 0.333, "formation_energy_eV_per_atom": -3.432, "structure_is_from": "the Materials Project"}, {"formula": "LaCoB5O10", "space_group": "P2_1/c", "share_of_atoms": 0.283, "formation_energy_eV_per_atom": -2.772, "structure_is_from": "the Materials Project"}], "energy_above_that_mixture_meV_per_atom": -8}, "notes_on_the_results": {"notes": ["Through its 10 O, La shares faces with 2 La, edges with 4 Co and 4 B, and corners with 8 B. Through its 6 O, Co shares edges with 4 La and 2 B, and corners with 6 B. Through its 4 O, B1 shares corners with 4 La, 4 Co and 4 B (B–O–B 118°). Through its 4 O, B2 shares edges with 2 La and 1 Co, and corners with 2 La, 1 Co and 3 B (B–O–B 118 to 131°).", "The formation energy is relative to double hcp La, Co's fitted energy, α-rhombohedral B and O₂'s fitted energy.", "The relaxed crystal is itself among the listed phases, one built by analogy with a form of LaNiB₃O₇.", "Occupations of the d shells' natural orbitals, out of 1 for each spin, with U = 2.3 eV on Co: Co, majority 1.00 × 4, 0.99 and minority 0.99 × 2, 0.15, 0.11, 0.04.", "The electrons with a U may settle in several states, and this is the lowest that a search found in this cell."]}, "run_times": {"relaxation_and_ground_state": ["The learned potential PET-OMat, first guess at the structure, which DFT may not use (24 atoms): 12 s on 4 vCPUs (AMD EPYC).", "r²SCAN+U single point, 10 runs: from 10 s (24 atoms, 54 k-points, light settings) to 30 s (24 atoms, 54 k-points, spin-polarised) on 4 vCPUs (AMD EPYC), summing to 3.2 min.", "r²SCAN+U single point, 12 runs (spin-polarised): from 7 s (24 atoms, 54 k-points, light settings) to 28 s (48 atoms, 96 k-points) on 16 vCPUs (AMD EPYC), summing to 3.0 min.", "r²SCAN+U search for the lowest filling of the orbitals, 2 runs (spin-polarised, light settings): 22 s (48 atoms, 2×2×2 k-mesh) and 98 s (24 atoms, 12 k-points) on 4 vCPUs (AMD EPYC).", "r²SCAN+U relaxation (24 atoms, 54 k-points, spin-polarised, 6 steps): 16 s on 16 vCPUs (AMD EPYC).", "r²SCAN+U single point with band energies, 2 runs (48 atoms, 96 k-points, spin-polarised): 28 s (bands at 17 k-points) and 52 s (bands at 55 k-points) on 16 vCPUs (AMD EPYC).", "Together these used 95 vCPU-minutes."]}}